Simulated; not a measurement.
{"formula": "Ag12Zn3In", "space_group": "P4/mmm", "property": "orbital make-up of the electronic states", "method": {"name": "r²SCAN, with Löwdin's projections of the states", "program": "our DFT code", "known_error": "In our tests on 61 crystals, our DFT code and VASP agreed within 0.05 eV on a centre and 1 point on a share nine times in ten, but another choice of orbitals often changes a share by 10 to 60% of itself, and typically moves a centre by 0.1 eV, or by 0.3 for an early metal's d and 0.7 for a metal's p."}, "notes": ["Our DFT code projects the states on free atoms' orbitals, made orthogonal by Löwdin's method, and our own script averages over energy, so counts and shares are approximate.", "A shell's centre is the mean energy of the middle 80% of its filled states, over all its element's atoms, and its marks are the means around their 10% and 90% points. Its count includes its share of the bonds, so a formally empty shell has one too.", "In our tests against measurement (in arXiv:1505.05245 and arXiv:2007.11150), r²SCAN put the d states of Zn and Cd 1.6 to 3.2 eV too high.", "Energies are from the Fermi level, and states are counted down to −12 eV, or −17 for Zn 3d, In 5s and In 5p. A shell may have gaps between its marks, so its centre is a mean and needn't be a level. Weight in a distant band can pull a mark far out, and the centre too.", "Densities of states are of both spins, and are converged to about 5%, except beside narrow peaks and in dips. Those at the Fermi level are averaged over about 0.1 eV, so beside a steep edge they take in its tail.", "These states are calculated without spin–orbit coupling, which would split In 5p."], "caution": "Some of these results are doubtful; see the notes after them.", "values": {"filled_shells": {"Ag 4d": {"electrons_per_atom": 9.9, "centre_eV": -5.09, "lower_mark_eV": -6.4, "upper_mark_eV": -3.8}, "Zn 3d": {"electrons_per_atom": 10.0, "centre_eV": -7.72, "lower_mark_eV": -7.8, "upper_mark_eV": -7.1}, "In 5s": {"electrons_per_atom": 1.4, "centre_eV": -5.98, "lower_mark_eV": -8.6, "upper_mark_eV": -1.4}, "In 5p": {"electrons_per_atom": 2.7, "centre_eV": -3.37, "lower_mark_eV": -6.6, "upper_mark_eV": -0.5}}, "states_at_the_fermi_level_per_eV_per_atom": 0.27, "mean_states_per_eV_per_atom_in_ranges_from_the_fermi_level": {"−1.5 to 0 eV": 0.26, "−0.3 to 0 eV": 0.24, "0 to 0.3 eV": 0.28, "0 to 1.5 eV": 0.26}, "shares_at_the_fermi_level_percent": {"In 5p": 13, "Ag 4d": 11, "In 5s": 2, "the rest": 73}, "states_at_the_fermi_level_per_eV_per_atom_of_its_element": {"Ag 4d": 0.041, "Zn 3d": 0.004, "In 5s": 0.094, "In 5p": 0.55}}, "structure": {"cell": {"a": 4.096, "c": 16.161}, "sites": [["Ag", "1a", 0, 0, 0], ["Ag", "1b", 0, 0, 0.5], ["Ag", "2g", 0, 0, 0.244], ["Ag", "4i", 0, 0.5, 0.1219], ["Ag", "4i", 0, 0.5, 0.3665], ["Zn", "1c", 0.5, 0.5, 0], ["Zn", "2h", 0.5, 0.5, 0.2444], ["In", "1d", 0.5, 0.5, 0.5]], "relaxed_in": "r²SCAN", "starting_structure": "a calculated one from the Alexandria database"}, "ground_state": {"method": "r²SCAN", "program": "our DFT code", "energy_above_hull_meV_per_atom": 19, "magnetic_order": "none"}, "notes_on_the_results": {"notes": ["Within 1.5 eV of the Fermi level the density of states, per eV and atom and averaged over about 0.1 eV, is highest (0.32) at −0.75 eV. Within 1.5 eV of the Fermi level it is lowest (0.17) at −1.45 eV.", "The rest of the states lies in shells that aren't named, such as most elements' outer s, or in no orbital, as between the atoms. At the Fermi level it is so large that the named shells are a poor description. Most metals' empty p shells aren't projected on, so their neighbours' counts and shares take in part of that weight."]}, "run_times": {"this_property": ["Our DFT code, r²SCAN single point with density of states (16 atoms, 243 k-points, 1,024-point k-mesh for the density of states): 31 s on 16 vCPUs (AMD EPYC)."]}}